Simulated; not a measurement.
{"material": "CaSi on ZnS(110)", "family": "semiconductors under one contact", "design": {"semiconductor": "ZnS", "face": "(110)", "contact": "CaSi"}, "name": "CaSi on ZnS(110)", "semiconductor": "ZnS", "semiconductor_face": "(110)", "contact": "CaSi", "contact_structure": "CrB type", "contact_space_group": "Cmcm", "spin": "none, so any magnetic order is left out", "terminating_element": null, "segregated_element": null, "method": "Periodic cells of alternating semiconductor and contact, each with two interfaces and its own orientation of the contact, which takes the strain. The learned potential PET-MAD chose each cell's endings and arrangement. Our DFT code then relaxed all but the semiconductor's middle in r²SCAN (PAW, 480 eV). A barrier joins r²SCAN's Fermi level to the bulk's HSE06 band edges through the electrostatic potential in that middle, with spin–orbit coupling in the valence edge. It and the interface energy are means of the cell's two interfaces. The interface energy is against the bulk semiconductor and the strained contact, whose strain energy is the learned potential's, at the chemical potentials given, which are in the middle of any range that is left free, and against the pure element for any added atoms. That with no reservoir has each cell at the potentials that favour it least, of those that the two crystals allow. A relaxation has settled once its forces are under 0.12 eV/Å and the next step promises under 0.03 eV, or once they are under 0.35 eV/Å and two steps have gained under 0.03 eV.", "check_against_measurements": {"summary": "The calculated electron barriers were compared with 84 published values, for cleanly laid metals and a few silicides on 16 semiconductors, and their difference between two semiconductors under one contact was 0.42 eV off (root mean square), or 0.38 eV without two partly finished cases. Diamond, SiC, GaN and ZnO were then set aside, as their barriers had been 0.6 to 1.2 eV off in separate checks of changing the contact, and on the other eleven it was 0.30 eV off, against 0.58 eV for predicting none, with barriers that were 0.16 eV too low on average, and nearly 0.4 eV on ZnS, ZnTe and CdTe. The difference between two contacts on one III–V crystal was worse than predicting none, and so was that between two nitrides or other such compounds on Si or Ge. On Ge, counting a later comparison, six of the seven contacts that were calculated under 0.35 eV measure 0.49 to 0.60. The ordered alloys, InAs, GaSb, AlSb, AlP, BP, BAs, BeTe, CdSe, the polar faces of CdS, compound contacts on any of these but Si and Ge, hole barriers, interface energies and the effect of changing the face are unchecked.", "properties": {"electron barrier": {"bar": "missed, with an error in a change of 0.42 eV, against a bar of 0.40 and 1.50 for predicting no change, once two partly finished cases are counted", "least_change_taken_as_resolved": "0.45 eV"}}, "failed": {"a barrier's change between two contacts on one III–V crystal": "an error in a change of 0.22 eV, against a bar of 0.40 and 0.17 for predicting no change", "a barrier's change between two nitrides or other such compounds on Si or Ge": "an error in a change of 0.36 eV, against a bar of 0.40 and 0.26 for predicting no change"}}, "notes": ["every interface is clean and at 0 K; the search lets the outer 3 to 4 Å of each crystal mix, which for a reactive metal can take up most or all of the contact, as that may be only 11 Å thick", "the search is short and can miss the lowest arrangement, and the barriers have no image lowering or band bending", "the k-mesh is shifted to leave out the zone's centre, so states at a band's very edge aren't sampled; a negative barrier means that the Fermi level lies in the band, and its size is rough", "VASP supplied the band edges' small steps from the k-mesh to the true extrema, and the spin–orbit shift"], "caution": "Some of these results are doubtful; see the notes after them.", "electron_barrier_eV": 0.88, "hole_barrier_eV": 2.47, "hse06_band_gap_eV": 3.36, "interface_energy_J_per_m2": -1.01, "interface_energy_with_no_reservoir_J_per_m2": -0.03, "values_are": "means over the cells", "cells_without_a_result": 0, "barrier_standard_error_eV": 0.33, "barrier_standard_error_is": "from the difference between a cell's two interfaces", "chemical_potentials_against_the_elements_eV": {"Zn": -0.98, "S": -0.98, "Ca": -0.61, "Si": -0.61}, "cells": [{"contact_face": "(111)", "contact_strains_percent": [-1.2, -6.2], "area_angstrom2": 61.6, "formula": "Ca23S42Si19Zn37", "electron_barrier_eV": 0.64, "hole_barrier_eV": 2.72, "interface_energy_J_per_m2": -1.02, "rough_electron_barriers_at_the_semiconductors_upper_and_lower_faces_from_the_field_in_its_middle_eV": [0.58, 0.7], "k_mesh": [4, 4, 1], "largest_force_eV_per_angstrom": 0.071, "relaxation_settled": true, "thickest_mixed_layer_angstrom": 2.7, "contact_atoms": 42, "contact_atoms_over_3.6_angstrom_from_the_semiconductors": 26, "structure_from_the_learned_potential": {"lattice_angstrom": [[-3.81, 5.388, 0.0], [-7.62, -5.388, 0.0], [-0.965, 0.677, 42.135]], "species": ["Si", "Si", "Ca", "Ca", "Si", "Ca", "Ca", "Si", "Si", "Zn", "Si", "S", "Ca", "Ca", "Ca", "S", "Ca", "S", "S", "S", "S", "Zn", "Zn", "Zn", "Zn", "Zn", "Zn", "S", "S", "S", "S", "S", "S", "Zn", "Zn", "Zn", "S", "S", "S", "Zn", "Zn", "Zn", "S", "S", "S", "Zn", "Zn", "Zn", "S", "S", "S", "Zn", "Zn", "Zn", "S", "S", "S", "Zn", "Zn", "Zn", "S", "S", "S", "Zn", "Zn", "Zn", "S", "S", "S", "Zn", "Zn", "Zn", "S", "S", "Zn", "S", "Zn", "Zn", "Zn", "Zn", "S", "S", "Zn", "S", "Zn", "S", "S", "Zn", "Zn", "S", "S", "Ca", "Ca", "S", "Ca", "S", "Ca", "Si", "Ca", "Si", "Ca", "Si", "Si", "Ca", "Si", "Si", "Si", "Ca", "Ca", "Ca", "Ca", "Si", "Si", "Si", "Si", "Ca", "Ca", "Ca", "Ca", "Si", "Si"], "cartesian_positions_angstrom": [[-7.344, -3.578, -16.96], [-5.414, 1.952, -16.839], [-7.11, -0.638, -16.603], [-1.344, -0.525, -16.104], [-4.291, 0.045, -15.853], [-2.48, 2.604, -15.833], [-4.408, -2.814, -15.795], [-9.952, 0.219, -15.644], [-7.186, -3.177, -14.654], [-4.985, 2.109, -14.359], [-3.28, 0.473, -13.762], [-7.095, 1.876, -13.353], [-5.924, -0.668, -13.199], [-9.408, 0.715, -12.385], [-1.864, 2.338, -12.078], [-3.736, 4.374, -11.677], [-6.225, 3.625, -11.486], [-7.657, -1.273, -11.362], [-9.476, 1.458, -9.64], [-5.794, 1.498, -9.603], [-1.903, 1.246, -9.548], [-11.286, -0.019, -9.561], [-7.652, 0.019, -9.463], [-3.923, 0.448, -8.999], [-1.875, 2.672, -7.637], [-5.76, -2.722, -7.67], [-5.709, 2.756, -7.614], [-3.768, 4.042, -7.65], [-3.856, -1.331, -7.614], [-7.624, -1.345, -7.601], [-5.713, -4.03, -5.74], [-5.724, 1.37, -5.744], [-1.896, 1.338, -5.729], [-3.815, 0.025, -5.664], [0.018, -0.009, -5.712], [-7.629, 0.0, -5.697], [-3.81, -1.347, -3.81], [-3.81, 4.041, -3.81], [-7.62, -1.347, -3.81], [-1.905, 2.694, -3.81], [-5.715, -2.694, -3.81], [-5.715, 2.694, -3.81], [-1.905, 1.347, -1.905], [-5.715, -4.041, -1.905], [-5.715, 1.347, -1.905], [-7.62, 0.0, -1.905], [-3.81, 0.0, -1.905], [0.0, 0.0, -1.905], [-7.62, -1.347, 0.0], [-3.81, -1.347, 0.0], [-3.81, 4.041, 0.0], [-5.715, 2.694, 0.0], [-1.905, 2.694, 0.0], [-5.715, -2.694, 0.0], [-5.715, 1.347, 1.905], [-1.905, 1.347, 1.905], [-5.715, -4.041, 1.905], [0.0, 0.0, 1.905], [-7.62, 0.0, 1.905], [-3.81, 0.0, 1.905], [-3.81, 4.041, 3.81], [-7.62, -1.347, 3.81], [-3.81, -1.347, 3.81], [-5.715, -2.694, 3.81], [-5.715, 2.694, 3.81], [-1.905, 2.694, 3.81], [-5.715, -4.041, 5.717], [-5.72, 1.345, 5.745], [-1.902, 1.336, 5.701], [-3.815, -0.002, 5.704], [0.004, 0.002, 5.685], [-7.621, -0.008, 5.728], [-3.821, 4.013, 7.572], [-3.798, -1.346, 7.625], [-1.897, 2.705, 7.555], [-7.624, -1.323, 7.697], [-5.714, -2.676, 7.595], [-5.726, 2.657, 7.673], [-3.782, 5.419, 9.401], [-3.839, -0.031, 9.534], [-1.904, 1.316, 9.468], [-9.528, 1.369, 9.499], [-7.632, 0.014, 9.645], [-5.717, 1.332, 9.65], [-9.428, -2.358, 10.914], [-3.791, 4.05, 11.272], [-3.829, -1.386, 11.427], [-5.81, -2.686, 11.38], [-5.689, 2.724, 11.532], [-7.64, -1.239, 11.674], [-6.017, -3.882, 13.329], [-4.138, -0.179, 13.81], [-3.745, 4.728, 13.863], [-5.371, 2.261, 13.917], [-7.748, -2.387, 14.745], [-1.929, 0.891, 14.925], [-7.835, 1.663, 15.01], [-9.579, -0.593, 16.487], [-3.823, 2.155, 16.557], [-4.72, -1.347, 16.654], [-1.015, 0.162, 17.472], [-6.192, -3.116, 17.616], [-6.634, 3.016, 17.72], [-6.921, 0.113, 17.782], [-8.506, -2.266, 17.83], [-2.357, 2.168, 19.434], [-8.014, 2.255, 19.57], [-9.688, -0.209, 19.714], [-3.964, -0.279, 19.683], [-5.126, 3.015, 20.401], [-7.045, -2.381, 20.502], [-1.054, 0.53, 20.623], [-6.792, 0.535, 20.696], [-2.466, -0.286, 22.394], [-8.204, -0.279, 22.456], [-2.204, 2.61, 22.62], [-7.889, 2.636, 22.657], [-5.228, 0.496, 23.36], [-7.202, -4.896, 23.341], [-4.988, 3.442, 23.531], [-6.875, -1.966, 23.498]]}, "structure_relaxed_in_r2scan": {"lattice_angstrom": [[-3.81, 5.388, 0.0], [-7.62, -5.388, 0.0], [-0.94, 0.714, 42.208]], "species": ["Si", "Si", "Ca", "Ca", "Si", "Ca", "Ca", "Si", "Si", "Zn", "Si", "S", "Ca", "Ca", "Ca", "S", "Ca", "S", "S", "S", "S", "Zn", "Zn", "Zn", "Zn", "Zn", "Zn", "S", "S", "S", "S", "S", "S", "Zn", "Zn", "Zn", "S", "S", "S", "Zn", "Zn", "Zn", "S", "S", "S", "Zn", "Zn", "Zn", "S", "S", "S", "Zn", "Zn", "Zn", "S", "S", "S", "Zn", "Zn", "Zn", "S", "S", "S", "Zn", "Zn", "Zn", "S", "S", "S", "Zn", "Zn", "Zn", "S", "S", "Zn", "S", "Zn", "Zn", "Zn", "Zn", "S", "S", "Zn", "S", "Zn", "S", "S", "Zn", "Zn", "S", "S", "Ca", "Ca", "S", "Ca", "S", "Ca", "Si", "Ca", "Si", "Ca", "Si", "Si", "Ca", "Si", "Si", "Si", "Ca", "Ca", "Ca", "Ca", "Si", "Si", "Si", "Si", "Ca", "Ca", "Ca", "Ca", "Si", "Si"], "cartesian_positions_angstrom": [[-7.354, -3.6, -16.991], [-5.411, 1.92, -16.863], [-7.124, -0.671, -16.631], [-1.338, -0.565, -16.094], [-4.308, 0.012, -15.864], [-2.485, 2.551, -15.871], [-4.4, -2.85, -15.829], [-9.976, 0.165, -15.663], [-7.173, -3.204, -14.668], [-4.952, 2.11, -14.358], [-3.266, 0.423, -13.768], [-7.103, 1.813, -13.393], [-5.926, -0.718, -13.236], [-9.4, 0.722, -12.356], [-1.881, 2.337, -12.096], [-3.704, 4.389, -11.611], [-6.183, 3.602, -11.623], [-7.648, -1.289, -11.354], [-9.475, 1.448, -9.597], [-5.807, 1.516, -9.598], [-1.895, 1.273, -9.529], [-11.293, -0.011, -9.53], [-7.649, 0.011, -9.479], [-3.923, 0.455, -9.04], [-1.878, 2.687, -7.643], [-5.757, -2.71, -7.662], [-5.731, 2.761, -7.626], [-3.783, 4.039, -7.62], [-3.862, -1.312, -7.607], [-7.625, -1.34, -7.59], [-5.715, -4.027, -5.725], [-5.731, 1.378, -5.732], [-1.9, 1.344, -5.718], [-3.822, 0.032, -5.671], [0.013, -0.0, -5.717], [-7.63, 0.008, -5.705], [-3.81, -1.347, -3.81], [-3.81, 4.041, -3.81], [-7.62, -1.347, -3.81], [-1.905, 2.694, -3.81], [-5.715, -2.694, -3.81], [-5.715, 2.694, -3.81], [-1.905, 1.347, -1.905], [-5.715, -4.041, -1.905], [-5.715, 1.347, -1.905], [-7.62, 0.0, -1.905], [-3.81, 0.0, -1.905], [0.0, 0.0, -1.905], [-7.62, -1.347, 0.0], [-3.81, -1.347, 0.0], [-3.81, 4.041, 0.0], [-5.715, 2.694, 0.0], [-1.905, 2.694, 0.0], [-5.715, -2.694, 0.0], [-5.715, 1.347, 1.905], [-1.905, 1.347, 1.905], [-5.715, -4.041, 1.905], [0.0, 0.0, 1.905], [-7.62, 0.0, 1.905], [-3.81, 0.0, 1.905], [-3.81, 4.041, 3.81], [-7.62, -1.347, 3.81], [-3.81, -1.347, 3.81], [-5.715, -2.694, 3.81], [-5.715, 2.694, 3.81], [-1.905, 2.694, 3.81], [-5.715, -4.035, 5.711], [-5.717, 1.353, 5.741], [-1.902, 1.34, 5.696], [-3.816, 0.0, 5.713], [0.006, 0.004, 5.694], [-7.619, -0.001, 5.728], [-3.814, 4.025, 7.574], [-3.802, -1.336, 7.624], [-1.896, 2.706, 7.56], [-7.625, -1.318, 7.666], [-5.716, -2.664, 7.595], [-5.723, 2.675, 7.676], [-3.78, 5.423, 9.426], [-3.846, -0.025, 9.55], [-1.904, 1.316, 9.465], [-9.526, 1.375, 9.481], [-7.626, 0.023, 9.626], [-5.72, 1.348, 9.624], [-9.43, -2.355, 10.918], [-3.802, 4.033, 11.266], [-3.833, -1.373, 11.424], [-5.809, -2.674, 11.372], [-5.707, 2.71, 11.55], [-7.635, -1.224, 11.615], [-6.044, -3.87, 13.301], [-4.168, -0.23, 13.863], [-3.752, 4.715, 13.87], [-5.426, 2.212, 13.878], [-7.748, -2.446, 14.841], [-1.95, 0.864, 14.921], [-7.889, 1.621, 15.035], [-9.613, -0.631, 16.426], [-3.828, 2.167, 16.579], [-4.801, -1.424, 16.714], [-0.995, 0.169, 17.488], [-6.291, -3.149, 17.675], [-6.632, 3.023, 17.714], [-6.947, 0.102, 17.811], [-8.564, -2.25, 17.85], [-2.367, 2.185, 19.46], [-7.927, 2.236, 19.634], [-9.675, -0.139, 19.724], [-3.931, -0.292, 19.711], [-5.1, 3.027, 20.429], [-7.017, -2.388, 20.484], [-1.039, 0.536, 20.636], [-6.716, 0.527, 20.752], [-2.424, -0.282, 22.439], [-8.139, -0.278, 22.494], [-2.159, 2.617, 22.639], [-7.844, 2.631, 22.687], [-5.174, 0.46, 23.425], [-7.168, -4.912, 23.369], [-4.971, 3.436, 23.582], [-6.849, -2.0, 23.528]]}}, {"contact_face": "(111)", "contact_strains_percent": [-1.2, -6.2], "area_angstrom2": 61.6, "formula": "Ca19S46Si16Zn40", "electron_barrier_eV": 1.13, "hole_barrier_eV": 2.23, "interface_energy_J_per_m2": -1.0, "rough_electron_barriers_at_the_semiconductors_upper_and_lower_faces_from_the_field_in_its_middle_eV": [0.48, 1.78], "k_mesh": [4, 4, 1], "largest_force_eV_per_angstrom": 0.108, "relaxation_settled": true, "thickest_mixed_layer_angstrom": 2.2, "contact_atoms": 35, "contact_atoms_over_3.6_angstrom_from_the_semiconductors": 18, "structure_from_the_learned_potential": {"lattice_angstrom": [[3.81, 5.388, 0.0], [-7.62, 5.388, 0.0], [1.972, 1.452, 41.844]], "species": ["Si", "Si", "Ca", "Ca", "Si", "Si", "S", "Zn", "Ca", "Si", "Ca", "Ca", "Ca", "S", "S", "S", "S", "Zn", "S", "Zn", "Zn", "S", "S", "S", "Zn", "S", "Zn", "Zn", "Zn", "Zn", "Zn", "S", "S", "S", "S", "S", "S", "Zn", "Zn", "Zn", "S", "S", "S", "Zn", "Zn", "Zn", "S", "S", "S", "Zn", "Zn", "Zn", "S", "S", "S", "Zn", "Zn", "Zn", "S", "S", "S", "Zn", "Zn", "Zn", "S", "S", "S", "Zn", "Zn", "Zn", "S", "S", "S", "Zn", "Zn", "Zn", "S", "S", "S", "Zn", "Zn", "Zn", "Zn", "Zn", "Zn", "S", "S", "S", "Zn", "Zn", "S", "S", "S", "Zn", "Ca", "S", "S", "Ca", "Ca", "S", "Si", "Ca", "Si", "Ca", "Si", "Ca", "Ca", "Si", "Si", "Si", "Si", "Ca", "Ca", "Ca", "Ca", "Si", "Si", "Si", "Si", "Ca", "Ca"], "cartesian_positions_angstrom": [[-5.933, 7.113, -18.773], [-0.082, 7.475, -18.358], [-3.02, 6.645, -18.066], [-0.99, 0.887, -18.178], [-5.831, 5.782, -16.808], [-4.69, 3.656, -16.707], [1.524, 4.481, -16.13], [-4.835, 7.735, -15.627], [0.179, 6.773, -15.469], [-2.524, 8.324, -15.139], [3.644, 5.323, -14.099], [-4.03, 4.987, -13.978], [0.099, 3.705, -13.889], [-1.906, 2.033, -13.63], [-1.837, 6.694, -13.646], [-5.757, 7.082, -13.438], [-3.767, 9.48, -11.552], [-1.924, 8.041, -11.479], [-3.865, 4.03, -11.428], [-1.91, 2.791, -11.35], [-5.649, 8.152, -11.313], [0.038, 4.102, -11.306], [-1.938, 6.723, -9.569], [1.936, 6.739, -9.542], [-3.784, 10.754, -9.594], [-5.705, 6.735, -9.504], [-3.837, 5.359, -9.524], [0.007, 5.45, -9.446], [-1.92, 8.08, -7.649], [-1.885, 2.696, -7.623], [-5.712, 8.094, -7.606], [-3.811, 9.443, -7.65], [-3.808, 4.022, -7.622], [0.006, 4.058, -7.586], [-1.914, 6.742, -5.73], [-5.711, 6.735, -5.714], [-1.898, 1.349, -5.717], [-3.81, 5.381, -5.718], [-7.615, 5.383, -5.723], [-0.002, 5.405, -5.693], [-3.81, 4.041, -3.81], [-3.81, 9.429, -3.81], [0.0, 4.041, -3.81], [-1.905, 8.082, -3.81], [-5.715, 8.082, -3.81], [-1.905, 2.694, -3.81], [-1.905, 6.735, -1.905], [-5.715, 6.735, -1.905], [-1.905, 1.347, -1.905], [-3.81, 5.388, -1.905], [-3.81, 10.776, -1.905], [0.0, 5.388, -1.905], [-3.81, 4.041, 0.0], [-3.81, 9.429, 0.0], [0.0, 4.041, 0.0], [-1.905, 8.082, 0.0], [-5.715, 8.082, 0.0], [-1.905, 2.694, 0.0], [-1.905, 6.735, 1.905], [-5.715, 6.735, 1.905], [-1.905, 1.347, 1.905], [-3.81, 5.388, 1.905], [-7.62, 5.388, 1.905], [0.0, 5.388, 1.905], [-3.81, 4.041, 3.81], [-3.81, 9.429, 3.81], [0.0, 4.041, 3.81], [-1.905, 8.082, 3.81], [-5.715, 8.082, 3.81], [-1.905, 2.694, 3.81], [-1.902, 6.723, 5.723], [-5.715, 6.743, 5.736], [-1.91, 1.345, 5.734], [-3.818, 5.39, 5.691], [-7.619, 5.392, 5.696], [0.007, 5.371, 5.71], [-3.808, 4.05, 7.625], [-3.803, 9.444, 7.632], [-0.014, 4.03, 7.641], [-1.907, 8.097, 7.57], [-5.712, 8.094, 7.625], [-1.912, 2.672, 7.64], [-3.814, 5.401, 9.502], [-3.808, 10.824, 9.509], [0.019, 5.318, 9.568], [1.878, 6.703, 9.552], [-5.703, 6.777, 9.57], [-1.878, 6.732, 9.539], [-1.833, 8.568, 10.847], [1.88, 2.808, 11.431], [-3.715, 4.095, 11.462], [-3.761, 9.501, 11.456], [-0.111, 4.054, 11.513], [-1.927, 2.501, 11.544], [-3.042, 6.243, 13.093], [1.936, 6.716, 13.532], [-5.517, 7.255, 13.568], [-3.495, 10.544, 14.059], [-0.126, 3.431, 14.17], [-2.128, 8.044, 15.021], [-2.886, 4.517, 15.456], [1.386, 7.1, 16.246], [-1.414, 6.211, 16.244], [-4.468, 7.225, 16.326], [0.418, 1.187, 16.774], [-5.546, 4.076, 17.34], [0.111, 3.983, 17.665], [2.929, 4.81, 17.6], [-2.688, 4.851, 17.774], [1.694, 5.806, 19.458], [-4.062, 5.846, 19.398], [0.698, 1.125, 19.757], [-1.167, 6.539, 19.663], [-2.303, 3.306, 20.437], [-4.266, 8.723, 20.191], [0.533, 4.09, 20.666], [-5.213, 4.024, 20.438], [-0.656, 5.197, 22.39], [-6.432, 4.951, 22.289], [2.158, 5.748, 22.978], [-3.637, 5.784, 22.352]]}, "structure_relaxed_in_r2scan": {"lattice_angstrom": [[3.81, 5.388, 0.0], [-7.62, 5.388, 0.0], [1.97, 1.467, 41.855]], "species": ["Si", "Si", "Ca", "Ca", "Si", "Si", "S", "Zn", "Ca", "Si", "Ca", "Ca", "Ca", "S", "S", "S", "S", "Zn", "S", "Zn", "Zn", "S", "S", "S", "Zn", "S", "Zn", "Zn", "Zn", "Zn", "Zn", "S", "S", "S", "S", "S", "S", "Zn", "Zn", "Zn", "S", "S", "S", "Zn", "Zn", "Zn", "S", "S", "S", "Zn", "Zn", "Zn", "S", "S", "S", "Zn", "Zn", "Zn", "S", "S", "S", "Zn", "Zn", "Zn", "S", "S", "S", "Zn", "Zn", "Zn", "S", "S", "S", "Zn", "Zn", "Zn", "S", "S", "S", "Zn", "Zn", "Zn", "Zn", "Zn", "Zn", "S", "S", "S", "Zn", "Zn", "S", "S", "S", "Zn", "Ca", "S", "S", "Ca", "Ca", "S", "Si", "Ca", "Si", "Ca", "Si", "Ca", "Ca", "Si", "Si", "Si", "Si", "Ca", "Ca", "Ca", "Ca", "Si", "Si", "Si", "Si", "Ca", "Ca"], "cartesian_positions_angstrom": [[-5.974, 7.067, -18.806], [-0.133, 7.434, -18.372], [-3.037, 6.601, -18.022], [-1.004, 0.863, -18.192], [-5.877, 5.81, -16.795], [-4.62, 3.694, -16.664], [1.514, 4.471, -16.107], [-4.845, 7.747, -15.632], [0.218, 6.795, -15.46], [-2.514, 8.321, -15.161], [3.656, 5.302, -14.101], [-4.015, 5.058, -13.996], [0.072, 3.696, -13.879], [-1.893, 1.965, -13.567], [-1.82, 6.745, -13.622], [-5.758, 7.098, -13.415], [-3.767, 9.469, -11.527], [-1.913, 8.035, -11.515], [-3.857, 4.039, -11.429], [-1.916, 2.778, -11.358], [-5.654, 8.143, -11.316], [0.03, 4.085, -11.276], [-1.934, 6.73, -9.557], [1.933, 6.738, -9.521], [-3.785, 10.755, -9.606], [-5.705, 6.73, -9.488], [-3.83, 5.361, -9.543], [0.003, 5.457, -9.456], [-1.919, 8.084, -7.66], [-1.885, 2.7, -7.629], [-5.712, 8.096, -7.614], [-3.81, 9.444, -7.64], [-3.807, 4.025, -7.616], [0.006, 4.059, -7.579], [-1.912, 6.748, -5.719], [-5.711, 6.736, -5.703], [-1.898, 1.353, -5.705], [-3.808, 5.385, -5.735], [-7.616, 5.388, -5.738], [-0.002, 5.41, -5.707], [-3.81, 4.041, -3.81], [-3.81, 9.429, -3.81], [0.0, 4.041, -3.81], [-1.905, 8.082, -3.81], [-5.715, 8.082, -3.81], [-1.905, 2.694, -3.81], [-1.905, 6.735, -1.905], [-5.715, 6.735, -1.905], [-1.905, 1.347, -1.905], [-3.81, 5.388, -1.905], [-3.81, 10.776, -1.905], [0.0, 5.388, -1.905], [-3.81, 4.041, 0.0], [-3.81, 9.429, 0.0], [0.0, 4.041, 0.0], [-1.905, 8.082, 0.0], [-5.715, 8.082, 0.0], [-1.905, 2.694, 0.0], [-1.905, 6.735, 1.905], [-5.715, 6.735, 1.905], [-1.905, 1.347, 1.905], [-3.81, 5.388, 1.905], [-7.62, 5.388, 1.905], [0.0, 5.388, 1.905], [-3.81, 4.041, 3.81], [-3.81, 9.429, 3.81], [0.0, 4.041, 3.81], [-1.905, 8.082, 3.81], [-5.715, 8.082, 3.81], [-1.905, 2.694, 3.81], [-1.9, 6.722, 5.711], [-5.713, 6.744, 5.727], [-1.907, 1.345, 5.724], [-3.817, 5.39, 5.699], [-7.618, 5.391, 5.706], [0.01, 5.37, 5.718], [-3.802, 4.048, 7.617], [-3.796, 9.443, 7.628], [-0.007, 4.028, 7.634], [-1.902, 8.092, 7.567], [-5.705, 8.09, 7.632], [-1.906, 2.673, 7.64], [-3.797, 5.397, 9.511], [-3.798, 10.822, 9.529], [0.027, 5.316, 9.576], [1.889, 6.699, 9.531], [-5.688, 6.769, 9.559], [-1.869, 6.729, 9.52], [-1.823, 8.55, 10.869], [1.886, 2.793, 11.444], [-3.7, 4.084, 11.443], [-3.756, 9.488, 11.446], [-0.089, 4.043, 11.488], [-1.899, 2.501, 11.534], [-3.098, 6.24, 13.134], [1.959, 6.696, 13.483], [-5.545, 7.238, 13.549], [-3.495, 10.534, 14.097], [-0.132, 3.415, 14.186], [-2.166, 8.072, 15.007], [-2.814, 4.511, 15.448], [1.38, 7.094, 16.207], [-1.396, 6.218, 16.257], [-4.473, 7.25, 16.371], [0.424, 1.204, 16.759], [-5.566, 4.08, 17.337], [0.099, 3.98, 17.669], [2.926, 4.82, 17.576], [-2.705, 4.836, 17.787], [1.698, 5.799, 19.452], [-4.057, 5.858, 19.404], [0.691, 1.142, 19.769], [-1.173, 6.551, 19.697], [-2.311, 3.307, 20.438], [-4.281, 8.726, 20.183], [0.525, 4.112, 20.662], [-5.227, 4.052, 20.409], [-0.665, 5.167, 22.418], [-6.451, 4.917, 22.294], [2.127, 5.743, 23.034], [-3.656, 5.755, 22.401]]}}], "notes_on_the_results": {"notes": ["in cells 1 and 2 the two interfaces together are rich in the semiconductor's anions, as the search could choose among a face's endings and add atoms; a real contact with fewer to draw on could have another barrier", "in all of its cells the two crystals have mixed, so the interface isn't abrupt: the barrier there is that of the mixed layer found, and not of the contact's own crystal and face, and the interface energy includes the heat of that reaction, as far as this thin cell and short search let it go", "the search could add or remove atoms at the chemical potentials given, as if from a reservoir, and the interface energy includes what that gained; had the two crystals been their only source, with pure elements left over, the same cells would give −0.03 J/m², or less if those elements reacted in turn", "the calculated gap is 0.2 to 0.4 eV narrower than the measured one"]}, "run_times": ["structure search with the learned potential PET-MAD, 3 runs (121 to 156 atoms): 576 to 676 s each on 16 vCPUs (AMD EPYC).", "r²SCAN relaxation in our DFT code, 2 runs (121 atoms): 79 to 102 s each on 16 vCPUs (AMD EPYC).", "r²SCAN single point in our DFT code (121 atoms): 368 s on 16 vCPUs (AMD EPYC).", "r²SCAN single point in our DFT code (121 atoms): 156 s on 16 vCPUs (Intel Xeon)."]}